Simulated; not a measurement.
{"material": "amorphous B₆₇C₁₅N₁₂H₆ at 1.800 g/cm³", "family": "covalent amorphous films", "design": {"base": "B", "second": "C", "second_percent": 15, "third": "H", "third_percent": 6, "fourth": "N", "fourth_percent": 12, "packing": 65}, "nominal_atomic_percent": {"B": 67.0, "C": 15.0, "H": 6.0, "N": 12.0}, "method": "Learned potentials (NEPs) cooled 6 melts of about 105 atoms (starting temperature 2900 to 3800 K) at 6.4 to 8.2 K/ps, at the design's density. Of several coolings of each, the amorphous one of lowest energy was annealed by the learned potential PET-MAD. The amorphous ones were 6 from NEP89. r²SCAN+rVV10 then relaxed each glass's atoms at 0 K. Springs hindered gas molecules from forming while it was hot, and where there is Si they also hinder any O from bonding to C or H. The density is an input. So fast a quench leaves far more dangling bonds than a real film has, and the composition may really crystallise or unmix. VASP then calculated the cells in r²SCAN+rVV10 at one k-point, without spin. A cell counts as relaxed if no force is over 0.15 eV/Å. A learned potential proposes how the ions follow a strain or a field, and directions in which it slides are pinned. That can leave one cell's modulus a fifth too high. The moduli are Voigt's averages, an upper bound. Neighbours are counted within 0.4 Å of the sum of their covalent radii but not across four-membered rings, and their means are over the atoms other than hydrogen. The mean bond length averages each kind of bond's median, and leaves out bonds to hydrogen. The formation energy is from the elements' crystals and molecules, whose runs had their own cutoff and k-meshes, with no correction. The electrons' responses are plain r²SCAN's. The spectrum is of independent electrons on a finer mesh, with the empty bands raised by HSE06's shift. The index is at 633 nm, from ε∞ in a finite field, with that spectrum's dispersion. A defect's absorption can pull a cell's index below √ε∞.", "check_against_measurements": {"summary": "Against measurements on deposited films, at their measured densities, this method's mean error, and its root-mean-square error in a change, were: Young's modulus 15% high and 31% (9 cases, and 4 with no value); index 31% high and 76% (10 cases, and 7 with no value); dielectric constant κ 4% low and 23% (13 cases, and 1 with no value). Over amorphous materials of all sorts, they were 1% high and 2% for 50 bond lengths, and 1% high and 13% for 53 coordination numbers. The index did no better than predicting no change. No formation energy or thermal conductivity was compared.", "properties": {"Young's modulus": {"bar": "missed, with an error in a change of 31%, against a bar of 22% and 143% for predicting no change", "least_change_taken_as_resolved": "37%"}, "dielectric constant κ": {"bar": "missed, with an error in a change of 23%, against a bar of 15% and 40% for predicting no change", "least_change_taken_as_resolved": "27%"}, "mean bond length": {"bar": "missed, with an error in a change of 2.7% among films, against a bar of 2% and 22% for predicting no change", "least_change_taken_as_resolved": "4%"}, "mean coordination number": {"bar": "missed, with an error in a change of 13% (15% among films), against a bar of 10% and 69% for predicting no change", "least_change_taken_as_resolved": "17%"}}, "failed": {"refractive index": "an error in a change of 76%, against a bar of 3.5% and 18% for predicting no change"}}, "density_g_per_cm3": {"mean": 1.8, "standard_error": 0.0, "cells": 6}, "youngs_modulus_gpa": {"mean": 167.432, "standard_error": 4.209, "cells": 6}, "mean_coordination": {"mean": 4.269, "standard_error": 0.028, "cells": 6}, "mean_bond_length_angstrom": {"mean": 1.675, "standard_error": 0.003, "cells": 6}, "formation_energy_ev_per_atom": {"mean": 0.041, "standard_error": 0.015, "cells": 6}, "pressure_gpa": {"mean": -4.191, "standard_error": 1.225, "cells": 6}, "reuss_lower_bound_on_youngs_modulus_gpa": 150.783, "neighbours": {"B": {"B": {"number": 3.226, "median_distance_angstrom": 1.787}, "C": {"number": 0.758, "median_distance_angstrom": 1.595}, "H": {"number": 0.064, "median_distance_angstrom": 1.195}, "N": {"number": 0.53, "median_distance_angstrom": 1.472}}, "C": {"B": {"number": 3.394, "median_distance_angstrom": 1.595}, "C": {"number": 0.298, "median_distance_angstrom": 1.44}, "H": {"number": 0.096, "median_distance_angstrom": 1.096}, "N": {"number": 0.053, "median_distance_angstrom": 1.36}}, "H": {"B": {"number": 0.711, "median_distance_angstrom": 1.195}, "C": {"number": 0.237, "median_distance_angstrom": 1.096}, "N": {"number": 0.079, "median_distance_angstrom": 1.023}}, "N": {"B": {"number": 2.973, "median_distance_angstrom": 1.472}, "C": {"number": 0.067, "median_distance_angstrom": 1.36}, "H": {"number": 0.04, "median_distance_angstrom": 1.023}}}, "notes_on_the_results": {"remarks": ["Cell 1 gave no response to a field. Its ε∞ was very uneven or far too large, as a level in the gap can make it, and is left out.", "Cell 2 gave no response to a field. Its gap in r²SCAN is under 0.25 eV, which is too narrow for a finite field.", "Cell 3 gave no response to a field. Its ε∞ was very uneven or far too large, as a level in the gap can make it, and is left out.", "Cell 4 gave no response to a field. Its gap in r²SCAN is under 0.25 eV, which is too narrow for a finite field.", "HSE06's highest filled and lowest empty levels at Γ, which may be a defect's, lie 0.47, 0.65, 0.90, 0.34 eV apart in the cells. It puts the six levels on each side of the gap 0.55 eV further apart, on average, than r²SCAN does."]}, "run_times": ["melt and quenches on learned NEPs in LAMMPS, and an anneal on PET-MAD-S 1.6, 6 runs (101 to 108 atoms): 6,320 to 7,206 s each on 4 vCPUs (AMD EPYC).", "r²SCAN+rVV10 relaxation in VASP, 6 runs (101 to 108 atoms): 748 to 2,124 s each on 16 vCPUs (AMD EPYC).", "r²SCAN response to a field in VASP, 2 runs (106 to 108 atoms): 1,026 to 1,919 s each on 16 vCPUs (AMD EPYC).", "r²SCAN response to a field in VASP (again, by damped steps, as the Born charges had missed their sum rule), with no result: 3,273 s on 16 vCPUs (Intel Xeon).", "r²SCAN+rVV10 force constants in VASP, 2 runs (106 to 108 atoms): 653 to 701 s each on 16 vCPUs (AMD EPYC).", "r²SCAN+rVV10 elastic constants in VASP, 6 runs (101 to 108 atoms): 513 to 1,508 s each on 16 vCPUs (AMD EPYC, Intel Xeon).", "HSE06 levels in VASP, 4 runs (101 to 108 atoms): 69 to 366 s each on 16 vCPUs (AMD EPYC).", "r²SCAN optical spectrum in VASP, 4 runs (101 to 108 atoms): 204 to 488 s each on 16 vCPUs (AMD EPYC, Intel Xeon).", "r²SCAN response to a field in VASP, with no result, 2 runs: 32 to 71 s each on 16 vCPUs (AMD EPYC, Intel Xeon).", "r²SCAN response to a field in VASP (again, by damped steps, as the Born charges had missed their sum rule) (108 atoms): 4,146 s on 16 vCPUs (AMD EPYC)."]}